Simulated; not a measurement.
{"material": "Fd-3m LiZn(100) on I4₁md NbAs(001)", "family": "joints between two conductors", "design": {"substrate": "NbAs", "film": "LiZn", "fit": 1}, "method": "One abrupt interface between two stoichiometric slabs in vacuum, at 0 K, with the film strained to the substrate. Indices are on the axes of each space group's standard setting. Each crystal was relaxed beforehand in r²SCAN+rVV10 in VASP. The learned potential PET-MAD ranked its faces and endings, and with D3 chose the arrangement, and but for magnetic metals and some other magnets set the film's thinning and inner displacements and each slab's far face, which DFT holds as they are. On earlier builds of our DFT code (PAW, 480 eV, dipole correction), r²SCAN+rVV10 first relaxed up to 6 Å on each side of the interface, and the same atoms of each slab alone, for up to three pairs of endings. The reported pair is the one that then had the highest work of separation less the cost of its two cuts, which is the potential's less what the bare slabs gain in DFT. The (001) of NbAs is cut with its metal outermost. Wherever its bare slab's outer plane isn't yet wholly of As, the method starts that slab again with its outer bilayer slid and turned over, so that each Nb lies over an atom of As in the next bilayer, and each As over one of Nb. The film is then joined to the substrate again. PET-MAD, with D3, tries 48 placings of the two relaxed slabs as rigid bodies, and r²SCAN+rVV10 relaxes the best. That cell ends 0.47 J/m² below the first, so it's reported, and its positions from the learned potential are that placing's. In the reported joined cell, NbAs's outer plane is wholly of As. The other bare slab is the search's own, and may not be its lowest.", "check_against_measurements": {"summary": "The works were compared with published values for 30 pairs. The 6 pairs of solid elements, whose values rest on estimated surface energies, were 0.27 J/m² off (root mean square), but the 24 of a metal on a carbide, nitride or boride, mostly measured as liquid drops and then raised by 28% (the median by which the solid metals' calculated surface energies exceed their liquids' measured surface tensions), were 1.3 J/m² too high on average, and their differences hardly beat predicting none (1.15 against 1.26 J/m²). The work functions of 41 faces, nearly all of elements, were 0.31 eV off, and 0.11 eV too low on average. Works between other compounds, and the distance, are unchecked. About a fifth of the library was added after this comparison: most of its magnets, ordered alloys and semimetals, every crystal of over 24 atoms, and those with Pr, Nd or a noble gas.", "properties": {"work of separation": {"bar": "missed, with an error in a change of 1.18 J/m², against a bar of 0.45 and 1.44 for predicting no change", "least_change_taken_as_resolved": "1.45 J/m²"}, "contact potential": {"bar": "missed, with an error in a change of 0.41 eV, against a bar of 0.30 and 0.82 for predicting no change", "least_change_taken_as_resolved": "0.45 eV"}}}, "warnings": ["Nothing tests how far the two crystals would react in time, or whether this interface could be grown. Other faces, endings or oxygen contents can give very different values."], "caution": "Some of these results are doubtful; see the notes after them.", "substrate": {"formula": "NbAs", "space_group": "I4_1md", "lattice_lengths_A": [3.454, 3.454, 11.718], "face": "(001)", "cells_in_the_ending": 1, "outer_planes_before_relaxing": "Nb, As at 1.0 Å, Nb at 2.9 Å", "on_the_relaxed_bare_face": "each element's outermost atom lies at a depth of 0.0 Å for As and 1.0 Å for Nb", "bare_work_function_eV": 4.46}, "film": {"formula": "LiZn", "space_group": "Fd-3m", "lattice_lengths_A": [6.076, 6.076, 6.076], "face": "(100)", "cells_in_the_ending": 1, "outer_planes_before_relaxing": "LiZn, LiZn at 1.5 Å", "on_the_relaxed_bare_face": "each element's outermost atom lies at a depth of 0.0 Å for Li and 0.5 Å for Zn", "note": "The lattice lengths are the unstrained crystal's, and the bare levels the strained film's.", "bare_work_function_eV": 3.36}, "fit": "5 cells of LiZn(100) on 8 of NbAs(001), with [031] along [1-10], in 95.4 Å² and 144 atoms; the film is strained by +1.7% and +1.7% in the plane and −1.9% along its normal", "values": {"work_of_separation_J_per_m2": 1.33, "shortest_distance_across_A": 2.39, "contact_potential_eV": -1.1}, "standard_errors": {}, "definitions": {"work_of_separation_J_per_m2": "The energy to part the interface into two relaxed slabs, with the film still strained.", "shortest_distance_across_A": "The shortest distance between an atom of the substrate and one of the film.", "contact_potential_eV": "The film's work function less the substrate's, on the bare faces that join."}, "search": ["the learned potential PET-MAD, with D3's dispersion, relaxed 32 placings, and has a work of separation of 2.86 J/m² for the first joined cell, against its own bare slabs", "NbAs ends, before relaxing and in one cell of its face, in Nb, As at 1.0 Å, Nb at 2.9 Å", "LiZn ends, before relaxing and in one cell of its face, in LiZn, LiZn at 1.5 Å"], "other_endings": [], "bonding": "shortest distance across 2.39 Å (Li–As, the film's atom first); contacts within 1.17 times their covalent radii and 0.7 Å of both atoms' shortest: Li–As 9.4 per nm² at 2.39–2.86 Å, Zn–As 6.3 per nm² at 2.46–2.70 Å, Zn–Nb 3.1 per nm² at 2.79–3.16 Å, Li–Nb 1.0 per nm² at 2.84 Å", "structure": {"cell_A": [[6.907, 6.907, 0.0], [-6.907, 6.907, 0.0], [0.0, 0.0, 35.84]], "symbols": "As Nb As Nb As Nb As Nb As Nb As Nb As Nb As Nb As Nb As Nb As Nb As Nb As Nb As Nb As Nb As Nb As Nb As Nb As Nb As Nb As Nb As Nb As Nb As Nb As Nb As Nb As Nb As Nb As Nb As Nb As Nb As Nb Li Zn Li Zn Li Zn Li Zn Li Zn Li Zn Li Zn Li Zn Li Zn Li Zn Li Zn Li Zn Li Zn Li Zn Li Zn Li Zn Li Zn Li Zn Li Zn Li Zn Li Zn Li Zn Li Zn Li Zn Li Zn Li Zn Li Zn Li Zn Li Zn Li Zn Li Zn Li Zn Li Zn Li Zn Li Zn Li Zn Li Zn Li Zn Li Zn Li Zn", "substrate_atoms": 64, "positions_from_the_learned_potential_A": [[-1.73, 5.17, 6.67], [3.45, 10.35, 7.6], [-3.45, 5.17, 9.6], [-1.73, 3.45, 10.57], [3.45, 10.36, 12.5], [-1.73, 5.18, 13.45], [-1.73, 12.08, 16.25], [-3.45, 10.36, 15.24], [-1.73, 8.63, 6.67], [-3.45, 6.9, 7.6], [-3.45, 8.63, 9.6], [-1.73, 6.9, 10.57], [-3.45, 6.9, 12.5], [-1.73, 8.63, 13.45], [-5.18, 8.63, 16.25], [0.0, 13.81, 15.24], [-5.18, 8.63, 6.67], [0.0, 13.81, 7.6], [0.0, 1.72, 9.6], [-5.18, 6.9, 10.57], [0.0, 13.81, 12.5], [-5.18, 8.63, 13.45], [1.73, 8.63, 16.25], [3.45, 10.36, 15.24], [1.72, 5.17, 6.67], [0.0, 3.45, 7.6], [0.0, 5.17, 9.6], [1.73, 3.45, 10.57], [0.0, 3.45, 12.5], [1.73, 5.18, 13.45], [-1.73, 8.63, 16.25], [3.45, 6.9, 15.24], [1.72, 8.63, 6.67], [0.0, 6.9, 7.6], [0.0, 8.63, 9.6], [1.73, 6.9, 10.57], [0.0, 6.9, 12.5], [1.73, 8.63, 13.45], [5.18, 8.63, 16.25], [0.0, 10.36, 15.24], [1.72, 12.08, 6.67], [0.0, 10.35, 7.6], [0.0, 12.08, 9.6], [1.73, 10.36, 10.57], [0.0, 10.36, 12.5], [1.73, 12.08, 13.45], [1.73, 12.08, 16.25], [0.0, 3.45, 15.24], [-1.73, 12.08, 6.67], [-3.45, 10.35, 7.6], [3.45, 5.17, 9.6], [-1.73, 10.36, 10.57], [-3.45, 10.36, 12.5], [-1.73, 12.08, 13.45], [-1.73, 5.18, 16.25], [-3.45, 6.9, 15.24], [5.18, 8.63, 6.67], [3.45, 6.9, 7.6], [3.45, 8.63, 9.6], [5.18, 6.9, 10.57], [3.45, 6.9, 12.5], [5.18, 8.63, 13.45], [1.73, 5.18, 16.25], [0.0, 6.9, 15.24], [-0.64, 8.22, 29.17], [2.12, 9.61, 28.72], [1.44, 7.53, 27.38], [0.05, 10.3, 27.48], [2.13, 9.61, 25.9], [-0.63, 8.23, 26.0], [0.06, 10.3, 24.51], [1.44, 7.53, 24.5], [-0.63, 8.23, 23.03], [2.13, 9.61, 23.02], [1.44, 7.54, 21.59], [0.06, 10.3, 21.53], [2.13, 9.61, 20.08], [-0.64, 8.23, 19.98], [0.06, 10.3, 18.25], [1.44, 7.54, 18.7], [3.51, 6.84, 29.17], [-0.64, 1.32, 28.72], [5.58, 6.15, 27.38], [4.19, 8.92, 27.48], [-0.64, 1.32, 25.9], [3.51, 6.84, 26.0], [4.2, 8.92, 24.51], [5.58, 6.15, 24.5], [3.51, 6.84, 23.03], [-0.63, 1.32, 23.02], [5.58, 6.15, 21.59], [4.2, 8.92, 21.53], [-0.63, 1.32, 20.08], [3.51, 6.84, 19.98], [4.2, 8.92, 18.25], [5.58, 6.15, 18.7], [-2.02, 4.08, 29.17], [0.74, 5.47, 28.72], [0.06, 3.39, 27.38], [-1.33, 6.15, 27.48], [0.74, 5.46, 25.9], [-2.01, 4.08, 26.0], [-1.33, 6.15, 24.51], [0.06, 3.39, 24.5], [-2.02, 4.08, 23.03], [0.75, 5.46, 23.02], [0.06, 3.39, 21.59], [-1.33, 6.15, 21.53], [0.75, 5.46, 20.08], [-2.02, 4.08, 19.98], [-1.33, 6.15, 18.25], [0.06, 3.39, 18.7], [2.12, 2.7, 29.17], [-2.02, 10.99, 28.72], [-2.7, 8.92, 27.38], [2.81, 4.77, 27.48], [-2.02, 10.99, 25.9], [2.13, 2.7, 26.0], [2.82, 4.77, 24.51], [-2.71, 8.92, 24.5], [2.13, 2.7, 23.03], [-2.02, 10.99, 23.02], [-2.71, 8.92, 21.59], [2.82, 4.77, 21.53], [-2.02, 10.99, 20.08], [2.13, 2.7, 19.98], [2.82, 4.77, 18.25], [-2.71, 8.92, 18.7], [0.74, 12.37, 29.17], [-3.4, 6.85, 28.72], [-4.09, 4.77, 27.38], [-5.48, 7.54, 27.48], [-3.4, 6.85, 25.9], [0.75, 12.37, 26.0], [-5.47, 7.54, 24.51], [-4.09, 4.77, 24.5], [0.75, 12.37, 23.03], [-3.4, 6.84, 23.02], [-4.09, 4.77, 21.59], [-5.47, 7.53, 21.53], [-3.4, 6.84, 20.08], [0.75, 12.37, 19.98], [-5.47, 7.53, 18.25], [-4.09, 4.77, 18.7]], "relaxed_positions_A": [[-1.73, 5.17, 6.67], [3.45, 10.35, 7.6], [-3.45, 5.17, 9.6], [-1.73, 3.45, 10.57], [3.46, 10.35, 12.51], [-1.73, 5.18, 13.45], [-1.7, 11.99, 16.29], [-3.47, 10.35, 15.28], [-1.73, 8.63, 6.67], [-3.45, 6.9, 7.6], [-3.45, 8.63, 9.6], [-1.73, 6.9, 10.57], [-3.45, 6.9, 12.51], [-1.74, 8.62, 13.46], [-5.19, 8.66, 16.25], [0.0, 13.79, 15.29], [-5.18, 8.63, 6.67], [0.0, 13.81, 7.6], [0.0, 1.72, 9.6], [-5.18, 6.9, 10.57], [0.0, 13.81, 12.52], [-5.17, 8.62, 13.45], [1.71, 8.7, 16.29], [3.48, 10.35, 15.28], [1.72, 5.17, 6.67], [0.0, 3.45, 7.6], [0.0, 5.17, 9.6], [1.73, 3.45, 10.57], [0.0, 3.44, 12.51], [1.74, 5.18, 13.46], [-1.65, 8.67, 16.27], [3.46, 6.89, 15.31], [1.72, 8.63, 6.67], [0.0, 6.9, 7.6], [0.0, 8.63, 9.6], [1.73, 6.9, 10.57], [0.0, 6.89, 12.52], [1.74, 8.61, 13.46], [5.25, 8.62, 16.26], [0.01, 10.35, 15.16], [1.72, 12.08, 6.67], [0.0, 10.35, 7.6], [0.0, 12.08, 9.6], [1.73, 10.36, 10.57], [0.0, 10.35, 12.49], [1.75, 12.08, 13.46], [1.67, 12.03, 16.27], [0.01, 3.44, 15.25], [-1.73, 12.08, 6.67], [-3.45, 10.35, 7.6], [3.45, 5.17, 9.6], [-1.73, 10.36, 10.57], [-3.45, 10.35, 12.51], [-1.74, 12.09, 13.46], [-1.7, 5.13, 16.25], [-3.45, 6.89, 15.31], [5.18, 8.63, 6.67], [3.45, 6.9, 7.6], [3.45, 8.63, 9.6], [5.18, 6.9, 10.57], [3.46, 6.9, 12.52], [5.17, 8.62, 13.46], [1.67, 5.17, 16.28], [0.02, 6.9, 15.28], [-0.65, 8.23, 28.94], [2.11, 9.62, 28.5], [1.43, 7.55, 27.16], [0.04, 10.31, 27.26], [2.11, 9.62, 25.68], [-0.65, 8.24, 25.78], [0.04, 10.31, 24.29], [1.42, 7.55, 24.28], [-0.63, 8.24, 22.79], [2.11, 9.62, 22.77], [1.51, 7.48, 21.28], [0.04, 10.31, 21.28], [2.06, 9.67, 19.83], [-0.54, 8.24, 19.92], [0.05, 10.27, 17.99], [1.38, 7.28, 18.28], [3.49, 6.85, 28.94], [-0.66, 1.33, 28.5], [5.57, 6.17, 27.16], [4.18, 8.93, 27.26], [-0.65, 1.33, 25.68], [3.5, 6.86, 25.78], [4.19, 8.93, 24.29], [5.57, 6.17, 24.28], [3.5, 6.85, 22.82], [-0.65, 1.32, 22.77], [5.5, 6.22, 21.26], [4.17, 8.91, 21.25], [-0.62, 1.48, 19.79], [3.49, 6.86, 19.75], [3.74, 8.88, 18.1], [5.62, 6.45, 18.29], [-2.03, 4.09, 28.94], [0.72, 5.48, 28.5], [0.04, 3.4, 27.16], [-1.35, 6.17, 27.26], [0.73, 5.48, 25.68], [-2.03, 4.09, 25.78], [-1.34, 6.17, 24.29], [0.04, 3.4, 24.28], [-2.04, 4.08, 22.79], [0.73, 5.48, 22.78], [0.04, 3.41, 21.35], [-1.33, 6.16, 21.27], [0.69, 5.35, 19.79], [-1.97, 4.07, 19.83], [-1.44, 6.73, 18.07], [0.04, 3.41, 18.04], [2.11, 2.71, 28.94], [-2.04, 11.0, 28.5], [-2.72, 8.93, 27.16], [2.8, 4.79, 27.26], [-2.03, 11.0, 25.68], [2.12, 2.71, 25.78], [2.8, 4.78, 24.29], [-2.72, 8.93, 24.28], [2.13, 2.72, 22.78], [-2.02, 11.0, 22.76], [-2.73, 8.9, 21.26], [2.82, 4.81, 21.24], [-1.98, 10.95, 19.8], [2.04, 2.75, 19.84], [3.21, 4.86, 18.1], [-3.27, 8.95, 18.11], [0.73, 12.38, 28.94], [-3.42, 6.86, 28.5], [-4.1, 4.78, 27.16], [-5.49, 7.55, 27.26], [-3.41, 6.86, 25.68], [0.73, 12.38, 25.78], [-5.48, 7.55, 24.29], [-4.1, 4.78, 24.28], [0.71, 12.38, 22.79], [-3.41, 6.86, 22.77], [-4.09, 4.81, 21.28], [-5.5, 7.55, 21.27], [-3.42, 6.86, 19.84], [0.66, 12.36, 19.9], [-5.41, 7.05, 18.08], [-3.62, 4.78, 18.12]], "largest_force_eV_per_A": 0.036}, "notes_on_the_results": {"warnings": ["The joined cell has rearranged, moving an atom of Nb in NbAs by 2.1 Å, and another search could end elsewhere.", "Alone, the slab of NbAs has rearranged, moving an atom of Nb by 2.1 Å, much as in the joined cell. Its bare levels are that slab's, and the work is measured against it.", "The new slab is one more start, and not a search of the face's reconstructions, and the second joined cell is one more placing. A lower joined cell would have a higher work, and could have another line-up and dipole. The comparison with measurements had each search's own bare slabs and joined cell, so it doesn't test a work that is found this way."]}, "run_times": ["structure search with the learned potential PET-MAD and D3 (144 atoms): 207 s on 16 vCPUs (AMD EPYC).", "r²SCAN+rVV10 relaxation of a slab in our DFT code, 3 runs (64 to 144 atoms): 45 to 416 s each on 16 vCPUs (AMD EPYC).", "r²SCAN+rVV10 single point of a slab in our DFT code, 3 runs (64 to 144 atoms): 44 to 293 s each on 16 vCPUs (AMD EPYC, Intel Xeon).", "r²SCAN+rVV10 single point of a slab in our DFT code, 2 runs (144 atoms): 152 to 595 s each on 16 vCPUs (AMD EPYC, Intel Xeon).", "r²SCAN+rVV10 single point of a slab in our DFT code, 3 runs (64 to 80 atoms): 25 to 82 s each on 8 vCPUs (AMD EPYC).", "r²SCAN+rVV10 relaxation of a slab in our DFT code (64 atoms): 103 s on 8 vCPUs (AMD EPYC).", "search of a film's placings with the learned potential PET-MAD and D3 (144 atoms): 50 s on 16 vCPUs (Intel Xeon).", "r²SCAN+rVV10 relaxation of a slab in our DFT code (144 atoms): 276 s on 16 vCPUs (AMD EPYC)."]}